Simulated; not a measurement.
{"formula": "ErSF", "space_group": "P4/nmm", "property": "band gap", "method": {"name": "HSE06, without phonons or spin–orbit coupling", "program": "our DFT code", "known_error": "In our tests on six semiconductors with 4f electrons in the core, HSE06's gap was narrower than the measured one, mostly an edge of absorption, by 0.35 eV on average and by up to 0.6."}, "notes": ["Real 4f levels can lie within the gap, and absorb light below it.", "The remaining notes are on the crystal's structure and ground state.", "Er is calculated as trivalent, with its 4f electrons held in the core, so their moment and levels are left out. Its PAW file is pslibrary's, regenerated with an added f projector that was set by agreement with VASP."], "caution": "The crystal's structure or ground state is in some doubt; see the notes after the results.", "values": {"band_gap_eV": 2.24, "gap_type": "direct", "valence_top_at": "Γ", "conduction_bottom_at": "Γ", "least_direct_gap_eV": 2.24}, "structure": {"origin_choice": 2, "cell": {"a": 3.722, "c": 6.759}, "sites": [["Er", "2c", 0.25, 0.25, 0.2258], ["S", "2c", 0.25, 0.25, 0.645], ["F", "2a", 0.75, 0.25, 0]], "relaxed_in": "r²SCAN", "starting_structure": "a measured one from the Crystallography Open Database"}, "ground_state": {"method": "r²SCAN", "program": "our DFT code", "energy_above_hull_meV_per_atom": 0, "band_gap_eV": 1.75, "magnetic_order_without_4f_moments": "none"}, "notes_on_the_results": {"notes": ["The remaining notes are on the crystal's structure and ground state.", "Learned potentials relaxed some other structures of this formula and put them higher, and DFT didn't calculate them, so one may still be lower."]}, "run_times": {"this_property": ["Our DFT code, HSE06 single point with band energies (6 atoms, 108 k-points, bands at 1 k-point): 18 s on 16 vCPUs (AMD EPYC)."]}}